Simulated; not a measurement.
{"formula": "Ba3ZnRuIrO9", "space_group": "P-3m1", "property": "orbital make-up of the electronic states", "method": {"name": "r²SCAN, with Löwdin's projections of the states", "program": "our DFT code", "known_error": "In our tests on 61 crystals, our DFT code and VASP agreed within 0.05 eV on a centre and 1 point on a share nine times in ten, but another choice of orbitals often changes a share by 10 to 60% of itself, and typically moves a centre by 0.1 eV, or by 0.3 for an early metal's d and 0.7 for a metal's p."}, "notes": ["Our DFT code projects the states on free atoms' orbitals, made orthogonal by Löwdin's method, and our own script averages over energy, so counts and shares are approximate.", "A shell's centre is the mean energy of the middle 80% of its filled states, over all its element's atoms, and its marks are the means around their 10% and 90% points. Its count includes its share of the bonds, so a formally empty shell has one too.", "What a shell has below the lowest energy that is counted, as in the 2s bands of N, O and F, is left out, so its count can be short.", "In our tests against measurement (in arXiv:1505.05245 and arXiv:2007.11150), r²SCAN put the d states of Zn and Cd 1.6 to 3.2 eV too high.", "Energies are from the valence-band top, and states are counted down to −12 eV, or −17 for Ba 5p and Zn 3d. A shell may have gaps between its marks, so its centre is a mean and needn't be a level. Weight in a distant band can pull a mark far out, and the centre too.", "The shares of the highest filled and the lowest empty state are means over any states that are degenerate with them. Those within 0.3 eV can differ, since a flatter band nearby can outweigh that state.", "The rest of the states lies in shells that aren't named, such as most elements' outer s, or in no orbital, as between the atoms. Most metals' empty p shells aren't projected on, so their neighbours' counts and shares take in part of that weight.", "The empty d shell of Ba is projected on for the shares, and not for the counts.", "The d shell of Ba is wide enough to take in part of the neighbours' states, so its weight in the filled states can be too high.", "These states are calculated without spin–orbit coupling, which would split Ba 5p and Ir 5d, and could mix or swap the make-up of the band edges.", "The remaining notes are on the crystal's structure and ground state.", "The ground state's band edges weren't searched for again with spin–orbit coupling, so its gap with that may be too wide. The ground state's two gaps alone don't show whether spin–orbit coupling has inverted the bands.", "The magnetic orders were compared without spin–orbit coupling, which is strong on Ru and Ir, and can change which is lowest.", "r²SCAN can choose the wrong magnetic order, or give one to a crystal that really has none."], "caution": "The crystal's structure or ground state is in some doubt; see the notes after the results.", "structure": {"cell": {"a": 5.78, "c": 14.242}, "sites": [["Ba", "2c", 0, 0, 0.2488], ["Ba", "2d", "1/3", "2/3", 0.0877], ["Ba", "2d", "1/3", "2/3", 0.4108], ["Zn", "1a", 0, 0, 0], ["Zn", "1b", 0, 0, 0.5], ["Ru", "2d", "1/3", "2/3", 0.6533], ["Ir", "2d", "1/3", "2/3", 0.8443], ["O", "6i", 0.1716, 0.8284, 0.5835], ["O", "6i", 0.1706, 0.8294, 0.9171], ["O", "6i", 0.484, 0.516, 0.7496]], "relaxed_in": "r²SCAN", "starting_structure": "a calculated one from the Materials Project"}, "values": {"filled_shells": {"Ba 5p": {"electrons_per_atom": 5.9, "centre_eV": -12.04, "lower_mark_eV": -12.3, "upper_mark_eV": -10.9}, "Zn 3d": {"electrons_per_atom": 9.9, "centre_eV": -5.89, "lower_mark_eV": -7.1, "upper_mark_eV": -3.6}, "Ru 4d": {"electrons_per_atom": 5.6, "centre_eV": -4.92, "lower_mark_eV": -7.2, "upper_mark_eV": -1.1}, "Ir 5d": {"electrons_per_atom": 6.4, "centre_eV": -4.66, "lower_mark_eV": -7.2, "upper_mark_eV": -0.5}, "O 2p": {"electrons_per_atom": 5.0, "centre_eV": -3.73, "lower_mark_eV": -6.8, "upper_mark_eV": -1.7}}, "shares_within_0.3_eV_of_the_valence_band_top_percent": {"Ir 5d": 49, "O 2p": 40, "Ba 5d": 4, "Ru 4d": 3, "the rest": 3}, "shares_within_0.3_eV_of_the_conduction_band_bottom_percent": {"Ir 5d": 47, "O 2p": 44, "Ru 4d": 3, "Ba 5d": 3, "the rest": 2}, "shares_of_the_highest_filled_state_percent": {"O 2p": 47, "Ir 5d": 43, "Ba 5d": 4, "Ru 4d": 3, "Zn 3d": 1, "the rest": 2}, "shares_of_the_lowest_empty_state_percent": {"Ir 5d": 52, "O 2p": 37, "Ba 5d": 6, "Ru 4d": 2, "the rest": 3}}, "ground_state": {"method": "r²SCAN", "program": "our DFT code", "energy_above_hull_meV_per_atom": 5, "magnetic_order": "antiferromagnetic"}, "notes_on_the_results": {"notes": ["The highest energy at which Ba 5p holds most of the states is −11.70 eV, and the next band begins 3.95 eV above that.", "The remaining notes are on the crystal's structure and ground state.", "In its magnetic order, a distortion strains the crystal by up to 0.3% and shifts atoms by up to 0.02 Å, which is averaged out in the structure that is given.", "Without a U, the gap in r²SCAN of a compound with moments on an open d shell can be several times too narrow."]}, "run_times": {"this_property": ["Our DFT code, r²SCAN single point with density of states, 2 runs (60 atoms, 75 k-points, 600-point k-mesh for the density of states, spin-polarised): 19 to 22 min each on 16 vCPUs (AMD EPYC).", "Of these, the runs added for the analysis of the shells (methods run: r²SCAN) used 5.0 vCPU-hours.", "Of these, the runs added for the analysis of the band edges (methods run: r²SCAN) used 5.8 vCPU-hours.", "A calculation may also rest on runs that weren't added for it."]}}